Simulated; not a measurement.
{"formula": "AlV4S8", "space_group": "F-43m", "property": "the band gap in LAK, TASK, mTASK or HLE17, semilocal stand-ins for a hybrid", "method": {"name": "a meta-GGA made for gaps, starting from the crystal as relaxed in r²SCAN", "program": "VASP 6.6.1", "settings": {"functional": "TASK"}, "run_in": "TASK", "in_general": "Each meta-GGA is self-consistent on the ground state's structure and magnetic order, without spin–orbit coupling. Against measured gaps, our mean signed errors for s–p semiconductors and for insulators over 4.5 eV were: TASK +0.1 and −0.5 eV, mTASK +0.4 and +0.5, LAK −0.2 and −2.4, HLE17 −0.3 and −1.7, and r²SCAN −0.6 and −2.5. All were low for oxides with empty d shells, and TASK averaged −0.7 in oxides and fluorides. VASP gives the levels, and our own scripts find the band edges. Any check in GPAW calls Libxc through a wrapper of our own for LAK and HLE17, and makes some of its PAW files afresh.", "caveats": ["The ground state's runs didn't search the filling of the open d or f shell, so a state of lower energy, perhaps with a gap, may have been missed."]}, "structure": {"cell": {"a": 9.701}, "sites": [["Al", "4a", 0, 0, 0], ["V", "16e", 0.3939, 0.3939, 0.3939], ["S", "16e", 0.1346, 0.1346, 0.1346], ["S", "16e", 0.6284, 0.6284, 0.6284]], "relaxed_in": "r²SCAN", "starting_structure": "a calculated one from the Materials Project"}, "values": {"band_gap_in_TASK_in_eV": 0, "excess_of_the_least_direct_gap_over_the_band_gap_in_TASK_in_eV": null}, "notes_on_the_results": {"notes": ["Band gap in TASK, by VASP, on the structure and in the magnetic order that r²SCAN gave: none, as the valence and conduction bands overlap, by at least 0.10 eV. It is a half-metal, with a gap of 1.02 eV in the majority spin. It keeps the ground state's symmetry and order of moments, so a gapped state with the orbitals or the charges ordered otherwise would be missed.", "Band gap in r²SCAN itself, by our DFT code in the ground state: none, as the valence and conduction bands overlap, by at least 0.33 eV.", "Moments within atomic spheres in TASK: V 1.28 μB (r²SCAN has 1.15), S 0.12 μB (r²SCAN has 0.07)."]}, "run_times": {"this_calculation": ["VASP, TASK ground state and band-edge search, including its r²SCAN start (13 atoms, 5×5×5 k-mesh, spin-polarised): 12 min on 16 vCPUs (AMD EPYC)."]}}